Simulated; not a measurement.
{"formula": "C4H5IN4O2", "space_group": "P-1", "property": "spin–orbit splittings at the band edges", "method": {"name": "r²SCAN with spin–orbit coupling", "program": "dft", "known_error": "In our tests on 11 semiconductors with no atom heavier than tellurium, r²SCAN's split-off energies were typically 5% under the measured ones (in Carrier and Wei, arXiv:cond-mat/0403409), while its gaps are usually too narrow, and its spin splittings have had only one test against measurement (Sakano et al., arXiv:1205.3005)."}, "notes": ["The bands, and so the gap, were made self-consistent with spin–orbit coupling, with no atom moved.", "The crystal has an inversion, which with time reversal keeps every level twofold, so no band's spins are split.", "Coordinates of k are in the reciprocal axes of the conventional cell.", "The remaining notes are on the crystal's structure and ground state.", "In a crystal of molecules, the gap in r²SCAN+rVV10 was typically 35 to 45% narrower than by G₀W₀ in our tests.", "With spin–orbit coupling a gap in r²SCAN+rVV10 is usually too narrow, so it needn't be nearer the real one than the gap without."], "structure": {"cell": {"a": 6.712, "b": 7.171, "c": 8.479, "alpha": 76.99, "beta": 67.36, "gamma": 82.27}, "sites": [["C", "2i", 0.0425, 0.2854, 0.4292], ["C", "2i", 0.2342, 0.2159, 0.4842], ["C", "2i", 0.336, 0.8953, 0.8974], ["C", "2i", 0.4353, 0.7566, 0.7963], ["H", "2i", -0.0083, 0.1704, 0.3907], ["H", "2i", 0.0921, 0.6711, 0.461], ["H", "2i", 0.0826, 0.4064, 0.3202], ["H", "2i", 0.1938, 0.0964, 0.5941], ["H", "2i", 0.2939, 0.3286, 0.5191], ["O", "2i", 0.0934, 0.7193, 0.1331], ["O", "2i", 0.1058, 0.0224, 0.1283], ["N", "2i", 0.1672, 0.8776, 0.0637], ["N", "2i", 0.4126, 0.145, 0.3426], ["N", "2i", 0.4195, 0.9599, 0.3291], ["N", "2i", 0.4272, 0.0643, 0.8163], ["I", "2i", 0.3871, 0.4718, 0.8218]], "relaxed_in": "r²SCAN+rVV10", "starting_structure": "a measured one from the Crystallography Open Database"}, "values": {"r²SCAN_gap_without_the_coupling_eV": 2.58, "r²SCAN_gap_with_the_coupling_eV": 2.41, "valence_top_at": "zone-boundary point k = (0, 0.5, 0)", "conduction_bottom_at": "zone-boundary point k = (0, 0, 0.5)", "valence_spin_splitting_meV": 0, "valence_spin_splitting_coefficient_α_eV_Å": 0, "conduction_spin_splitting_meV": 0, "conduction_spin_splitting_coefficient_α_eV_Å": 0}, "ground_state": {"method": "r²SCAN+rVV10", "program": "dft", "energy_above_hull_meV_per_atom": 515, "magnetic_order": "none"}, "notes_on_the_results": {"notes": ["Without the coupling, neither edge is a threefold level that lies clear of the other bands, so no split-off energy is given.", "The remaining notes are on the crystal's structure and ground state.", "Its volume ends 5% smaller than in the measured structure from which it began. The calculation leaves out thermal and zero-point expansion."]}, "run_times": {"this_property": ["r²SCAN single point, 2 runs (32 atoms): 8 s (36 k-points) and 9 s (112 k-points) on 16 vCPUs.", "r²SCAN single point with band energies, 3 runs (32 atoms, 36 k-points): from 13 s (bands at 23 k-points) to 32 s (bands at 117 k-points) on 16 vCPUs (Intel Xeon), summing to 65 s.", "r²SCAN+SOC single point with band energies (32 atoms, 36 k-points, with a search for the band edges over many further k-points): 35 s on 16 vCPUs (Intel Xeon).", "Together these used 31 vCPU-minutes."]}}